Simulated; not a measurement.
{"material": "Ir(111) on CaMoO₄(001) (scheelite structure)", "family": "metal films on oxides and halides", "design": {"metal": "Ir(111)", "substrate": "CaMoO4(001)"}, "interface": "Ir(111) on CaMoO₄(001) (scheelite structure)", "metal_structure": "fcc", "model": "A clean film on a clean face, at 0 K. It is strained to a common cell with at least six of its atoms to a layer, and never to a smaller one or a multiple of that, even where the two lattices match, so it usually meets the face at many different sites. The work of adhesion is the work to part them, or twice the metal's surface energy if that is less. The contact angle follows from it by the Young–Dupré equation.", "method": "r²SCAN+rVV10 with PAW at 450 eV, in the DFT code. The learned potential PET-MAD searched for the face's reconstruction and the film's placing, and DFT relaxed the lowest that it found, with the ceramic's lower half held and the film's outer layers rigid. There is no dipole correction. Each material's crystal and surface energy, and an insulator's band edges, were calculated once beforehand, and aren't among this design's timed runs.", "check_against_measurements": {"summary": "The work of adhesion was compared with published wetting, mostly read at second hand (Harding 1970, Ogino 1973, Li 1992, Gladkikh 2015, and others). Nearly all is of liquid drops, whose works were divided by 0.78, the median ratio of the liquids' measured tensions to the calculated surface energies. On 46 pairs, changes were 0.73 J/m² off, against 0.84 for predicting none, but changes of substrate alone were no better than predicting none, and Fe, Co and Ni on silica came out about 1 J/m² too low. So the least change is supported only for a change of metal. A single contact angle, fitted to all pairs, does better, at 0.60. Pairs that reacted in the laboratory were left out, though some are allowed here, such as Ti on MgO. The angle was not scored, and the height and the barrier are unchecked. Three pairs that were found later, on Y₂O₃ and BaTiO₃, were missed by 0.4 to 0.6 J/m², and leave those figures nearly as they are. Only 16 of the listed crystals were compared, so the rest are unchecked, as are films of Sb, Bi and compounds.", "properties": {"work of adhesion": {"bar": "missed, with an error in a change of 0.73 J/m² where at most 0.45 was allowed, and 73% of signs right where 80% were needed", "least_change_taken_as_resolved": "0.8 J/m²"}}, "failed": {"a work of adhesion's change between two substrates": "an error in a change of 0.68 J/m², against a bar of 0.45 and 0.60 for predicting no change"}}, "warnings": ["A barrier below about 1 eV may be no barrier at all, since r²SCAN's Fermi level stops near its own conduction edge, which lies up to 0.8 eV below HSE06's.", "There is no Hubbard U, and no spin unless the metal is a magnet, so electrons that pass to the oxide's cations are poorly described."], "work_of_adhesion_J_per_m2": 0.74, "work_to_part_J_per_m2": 0.74, "work_to_part_before_sides_relax_J_per_m2": 0.99, "work_to_part_by_PET_MAD_J_per_m2": 0.46, "given_back_as_sides_relax_J_per_m2": {"film": 0.06, "ceramic": 0.19}, "contact_angle_degrees": 138, "metal_surface_energy_J_per_m2": 2.91, "ceramic_surface_energy_mean_of_both_faces_J_per_m2": 0.72, "first_layer_above_highest_ceramic_atom_angstrom": 2.12, "first_layer_to_nearest_ceramic_atom": {"Ir–O": {"least_angstrom": 2.16, "mean_angstrom": 2.77, "film_atoms": 13, "film_atoms_near_the_least": 6, "near_means_within_angstrom": 0.35}, "Ir–Ca": {"least_angstrom": 3.24, "mean_angstrom": 3.67, "film_atoms": 13, "film_atoms_near_the_least": 7, "near_means_within_angstrom": 0.35}, "Ir–Mo": {"least_angstrom": 3.4, "mean_angstrom": 3.89, "film_atoms": 13, "film_atoms_near_the_least": 6, "near_means_within_angstrom": 0.35}}, "in_the_top_angstrom_of_a_cell_of_the_bare_face": "2 O and 1 Mo", "area_angstrom2": 81.2, "film_principal_strains": [0.0492, -0.0651], "angle_as_laid_between_film_shortest_in_plane_bond_and_face_shortest_repeat_degrees": 8.1, "k_mesh": [4, 3, 1], "electron_barrier_with_HSE06_edges_eV": 0.98, "ceramic_HSE06_gap_on_its_mesh_eV": 4.86, "barrier_range_over_the_middle_atoms_eV": 0.32, "barrier_definition": "The bulk's HSE06 conduction edge, lined up on the electrostatic potential at the slab's middle atoms, less the slab's r²SCAN+rVV10 Fermi level. The range is the span of those atoms' line-ups. That span is between single sites of a thin, relaxed slab, and isn't the mean's error. In 173 test designs the innermost atoms alone moved the mean by at most about 0.25 eV.", "bulk_HSE06_and_r2SCAN_edges_seconds_on_16_CPUs": 61, "crystals": ["CaMoO₄ is indexed in I41/a, with a = 5.202 Å, c = 11.306 Å, as DFT relaxed it. It started from the Crystallography Open Database's entry 1570754, which PET-MAD relaxed first."], "structure_relaxed_by_PET_MAD": {"cell_angstrom": [[5.202, 5.202, 0.0], [-10.404, 5.202, 0.0], [0.0, 0.0, 30.225]], "elements": ["O", "O", "O", "O", "O", "O", "Ca", "Ca", "Ca", "Mo", "Mo", "Mo", "O", "O", "O", "O", "O", "O", "O", "O", "O", "O", "O", "O", "Ca", "Ca", "Ca", "Mo", "Mo", "Mo", "O", "O", "O", "O", "O", "O", "O", "O", "O", "O", "O", "O", "Ca", "Ca", "Ca", "Mo", "Mo", "Mo", "O", "O", "O", "O", "O", "O", "O", "O", "O", "O", "O", "O", "Ca", "Ca", "Ca", "Mo", "Mo", "Mo", "O", "O", "O", "O", "O", "O", "Ir", "Ir", "Ir", "Ir", "Ir", "Ir", "Ir", "Ir", "Ir", "Ir", "Ir", "Ir", "Ir", "Ir", "Ir", "Ir", "Ir", "Ir", "Ir", "Ir", "Ir", "Ir", "Ir", "Ir", "Ir", "Ir", "Ir", "Ir", "Ir", "Ir", "Ir", "Ir", "Ir", "Ir", "Ir", "Ir", "Ir", "Ir", "Ir", "Ir", "Ir", "Ir", "Ir", "Ir", "Ir", "Ir", "Ir", "Ir", "Ir", "Ir", "Ir", "Ir"], "positions_angstrom": [[-4.335, 8.962, 5.501], [0.867, 3.76, 5.501], [-4.335, 3.76, 5.501], [-0.864, 6.645, 5.5], [-6.066, 6.645, 5.5], [-0.864, 1.443, 5.5], [-2.6, 5.202, 6.517], [-7.802, 5.202, 6.517], [2.602, 5.202, 6.517], [-5.2, 7.803, 6.484], [0.002, 2.601, 6.484], [-5.2, 2.601, 6.484], [-6.492, 3.489, 7.385], [-6.492, 8.691, 7.385], [-1.29, 3.489, 7.385], [-3.909, 6.914, 7.385], [1.293, 1.712, 7.385], [1.293, 6.914, 7.385], [-3.95, 9.563, 8.304], [1.252, 4.361, 8.304], [-3.95, 4.361, 8.304], [-1.25, 6.042, 8.304], [-6.452, 6.042, 8.304], [-1.25, 0.84, 8.304], [-2.6, 7.803, 9.239], [-7.802, 7.803, 9.239], [-2.6, 2.601, 9.239], [-5.201, 5.202, 9.254], [-5.201, 10.404, 9.254], [0.001, 5.202, 9.254], [-5.996, 3.94, 10.218], [-5.996, 9.142, 10.218], [-0.794, 3.94, 10.218], [-4.408, 6.464, 10.218], [0.794, 1.262, 10.218], [0.794, 6.464, 10.218], [-1.794, 6.418, 11.188], [-6.994, 6.459, 11.174], [-1.787, 1.239, 11.194], [-3.407, 9.144, 11.171], [1.796, 3.987, 11.18], [-3.414, 3.956, 11.192], [-5.202, 7.799, 12.064], [0.02, 2.603, 12.077], [-0.02, 7.795, 12.082], [-2.602, 5.185, 12.161], [-7.801, 5.199, 12.117], [2.602, 5.213, 12.162], [-6.594, 4.345, 13.115], [3.831, 4.324, 13.132], [-1.388, 4.291, 13.136], [-3.829, 6.069, 13.132], [-9.009, 6.051, 13.114], [1.389, 6.112, 13.133], [-4.003, 8.604, 14.04], [1.358, 3.542, 13.951], [-3.95, 3.466, 14.009], [-1.354, 6.866, 13.982], [-6.398, 6.988, 14.043], [-1.247, 1.728, 14.0], [-5.407, 5.031, 15.008], [-5.006, 10.551, 15.0], [-0.0, 5.194, 14.946], [-2.817, 7.509, 14.814], [-7.599, 8.082, 14.794], [-2.598, 2.594, 14.813], [-3.574, 6.23, 15.834], [-8.371, 6.978, 15.968], [1.816, 6.611, 15.895], [-7.286, 3.406, 16.013], [3.557, 4.146, 15.836], [-1.801, 3.768, 15.903], [-4.128, 10.123, 18.181], [0.058, 12.991, 18.205], [-1.098, 10.641, 18.216], [-5.599, 12.16, 18.159], [-6.854, 9.689, 18.005], [-2.921, 12.46, 18.063], [-8.452, 11.742, 18.05], [-4.427, 14.555, 18.162], [-10.034, 13.781, 18.152], [-11.176, 11.389, 18.156], [-7.18, 14.179, 18.054], [-12.753, 13.441, 18.122], [-8.819, 16.183, 18.002], [-2.697, 11.05, 20.33], [-3.856, 8.67, 20.354], [0.16, 11.479, 20.363], [-4.262, 13.067, 20.351], [-5.52, 10.642, 20.343], [-1.528, 13.432, 20.295], [-7.095, 12.669, 20.301], [-8.24, 10.276, 20.281], [-8.64, 14.693, 20.255], [-9.853, 12.264, 20.344], [-5.894, 15.06, 20.343], [-11.456, 14.281, 20.366], [-12.666, 11.887, 20.309], [-1.358, 11.949, 22.512], [-2.559, 9.548, 22.512], [-3.759, 7.147, 22.512], [-2.959, 13.95, 22.512], [-4.16, 11.549, 22.512], [-5.36, 9.148, 22.512], [-5.76, 13.55, 22.512], [-6.961, 11.149, 22.512], [-7.361, 15.55, 22.512], [-8.561, 13.149, 22.512], [-9.762, 10.748, 22.512], [-10.162, 15.15, 22.512], [-11.362, 12.749, 22.512], [-4.026, 10.081, 24.725], [-0.025, 12.882, 24.725], [-1.225, 10.482, 24.725], [-5.627, 12.082, 24.725], [-6.827, 9.681, 24.725], [-2.826, 12.482, 24.725], [-8.428, 11.682, 24.725], [-4.426, 14.483, 24.725], [-10.028, 13.683, 24.725], [-11.229, 11.282, 24.725], [-7.227, 14.083, 24.725], [-12.83, 13.283, 24.725], [-8.828, 16.084, 24.725]]}, "structure_relaxed_by_DFT": {"cell_angstrom": [[5.202, 5.202, 0.0], [-10.404, 5.202, 0.0], [0.0, 0.0, 30.225]], "elements": ["O", "O", "O", "O", "O", "O", "Ca", "Ca", "Ca", "Mo", "Mo", "Mo", "O", "O", "O", "O", "O", "O", "O", "O", "O", "O", "O", "O", "Ca", "Ca", "Ca", "Mo", "Mo", "Mo", "O", "O", "O", "O", "O", "O", "O", "O", "O", "O", "O", "O", "Ca", "Ca", "Ca", "Mo", "Mo", "Mo", "O", "O", "O", "O", "O", "O", "O", "O", "O", "O", "O", "O", "Ca", "Ca", "Ca", "Mo", "Mo", "Mo", "O", "O", "O", "O", "O", "O", "Ir", "Ir", "Ir", "Ir", "Ir", "Ir", "Ir", "Ir", "Ir", "Ir", "Ir", "Ir", "Ir", "Ir", "Ir", "Ir", "Ir", "Ir", "Ir", "Ir", "Ir", "Ir", "Ir", "Ir", "Ir", "Ir", "Ir", "Ir", "Ir", "Ir", "Ir", "Ir", "Ir", "Ir", "Ir", "Ir", "Ir", "Ir", "Ir", "Ir", "Ir", "Ir", "Ir", "Ir", "Ir", "Ir", "Ir", "Ir", "Ir", "Ir", "Ir", "Ir"], "positions_angstrom": [[-4.335, 8.962, 5.501], [0.867, 3.76, 5.501], [-4.335, 3.76, 5.501], [-0.864, 6.645, 5.5], [-6.066, 6.645, 5.5], [-0.864, 1.443, 5.5], [-2.6, 5.202, 6.517], [-7.802, 5.202, 6.517], [2.602, 5.202, 6.517], [-5.2, 7.803, 6.484], [0.002, 2.601, 6.484], [-5.2, 2.601, 6.484], [-6.492, 3.489, 7.385], [-6.492, 8.691, 7.385], [-1.29, 3.489, 7.385], [-3.909, 6.914, 7.385], [1.293, 1.712, 7.385], [1.293, 6.914, 7.385], [-3.95, 9.563, 8.304], [1.252, 4.361, 8.304], [-3.95, 4.361, 8.304], [-1.25, 6.042, 8.304], [-6.452, 6.042, 8.304], [-1.25, 0.84, 8.304], [-2.6, 7.803, 9.239], [-7.802, 7.803, 9.239], [-2.6, 2.601, 9.239], [-5.201, 5.202, 9.254], [-5.201, 10.404, 9.254], [0.001, 5.202, 9.254], [-5.996, 3.94, 10.218], [-5.996, 9.142, 10.218], [-0.794, 3.94, 10.218], [-4.408, 6.464, 10.218], [0.794, 1.262, 10.218], [0.794, 6.464, 10.218], [-1.791, 6.411, 11.133], [-6.997, 6.453, 11.118], [-1.789, 1.23, 11.145], [-3.404, 9.15, 11.119], [1.794, 3.992, 11.136], [-3.412, 3.966, 11.145], [-5.199, 7.801, 12.083], [0.026, 2.605, 12.107], [-0.021, 7.798, 12.108], [-2.595, 5.188, 12.13], [-7.8, 5.2, 12.083], [2.6, 5.212, 12.135], [-6.586, 4.356, 13.066], [3.836, 4.327, 13.085], [-1.39, 4.286, 13.095], [-3.83, 6.068, 13.081], [-9.016, 6.043, 13.064], [1.393, 6.116, 13.096], [-3.99, 8.604, 13.974], [1.365, 3.566, 13.907], [-3.966, 3.47, 13.956], [-1.358, 6.839, 13.904], [-6.407, 6.988, 13.968], [-1.234, 1.721, 13.939], [-5.422, 5.033, 14.992], [-4.981, 10.562, 14.985], [0.003, 5.2, 14.96], [-2.815, 7.493, 14.756], [-7.582, 8.099, 14.751], [-2.597, 2.594, 14.747], [-3.576, 6.217, 15.773], [-8.353, 6.974, 15.89], [1.845, 6.603, 15.832], [-7.262, 3.404, 15.914], [3.6, 4.153, 15.784], [-1.819, 3.776, 15.832], [-4.107, 10.144, 18.077], [0.05, 12.994, 18.104], [-1.096, 10.645, 18.099], [-5.574, 12.176, 18.068], [-6.826, 9.727, 17.96], [-2.892, 12.5, 18.011], [-8.427, 11.781, 17.995], [-4.422, 14.578, 18.073], [-10.03, 13.792, 18.065], [-11.164, 11.401, 18.06], [-7.159, 14.193, 17.992], [-12.741, 13.462, 18.042], [-8.788, 16.212, 17.959], [-2.688, 11.048, 20.236], [-3.861, 8.673, 20.248], [0.152, 11.478, 20.254], [-4.265, 13.068, 20.252], [-5.514, 10.653, 20.247], [-1.514, 13.438, 20.214], [-7.107, 12.662, 20.202], [-8.254, 10.262, 20.202], [-8.66, 14.677, 20.191], [-9.857, 12.266, 20.241], [-5.899, 15.063, 20.246], [-11.472, 14.271, 20.271], [-12.69, 11.871, 20.212], [-1.371, 11.946, 22.421], [-2.571, 9.545, 22.421], [-3.772, 7.144, 22.421], [-2.971, 13.947, 22.421], [-4.172, 11.546, 22.421], [-5.372, 9.145, 22.421], [-5.772, 13.546, 22.421], [-6.973, 11.146, 22.421], [-7.373, 15.547, 22.421], [-8.573, 13.146, 22.421], [-9.774, 10.745, 22.421], [-10.174, 15.147, 22.421], [-11.374, 12.746, 22.421], [-4.038, 10.078, 24.635], [-0.037, 12.879, 24.635], [-1.237, 10.478, 24.635], [-5.639, 12.079, 24.635], [-6.84, 9.678, 24.635], [-2.838, 12.479, 24.635], [-8.44, 11.679, 24.635], [-4.438, 14.48, 24.635], [-10.041, 13.68, 24.635], [-11.241, 11.279, 24.635], [-7.24, 14.08, 24.635], [-12.842, 13.28, 24.635], [-8.84, 16.081, 24.635]]}, "run_times": ["search of a film's placings with PET-MAD (124 atoms): 157 s on 16 vCPUs (AMD EPYC).", "r²SCAN+rVV10 relaxation of a slab, 5 runs (52 to 124 atoms): 51 to 710 s each on 16 vCPUs (AMD EPYC, Intel Xeon).", "r²SCAN+rVV10 levels of a slab (124 atoms): 114 s on 16 vCPUs (AMD EPYC)."]}